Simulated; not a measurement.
{"formula": "LaCeN2I", "space_group": "P2_1/m", "property": "refractive index and optical absorption", "method": {"name": "r²SCAN+rVV10 by independent particles, moved to HSE06's gap, without excitons, local fields, phonons or spin–orbit coupling", "program": "dft", "known_error": "In our tests on 54 crystals with direct gaps over 1.2 eV, it missed the refractive index measured below the gap by 3% on average, while Abbe numbers were about a quarter too high, and absorption near the edge was often only half the measured."}, "notes": ["The onsets share the error of HSE06's gap. In our three tests on gaps that end in an empty f level, HSE06 without spin–orbit coupling lay 0 to 1.1 eV above the measured optical gap.", "Coordinates of k are in the reciprocal axes of the conventional cell.", "The remaining notes are on the crystal's structure and ground state.", "The gap in r²SCAN+rVV10 is typically 20 to 30% too narrow, by our tests."], "caution": "Some of these results are doubtful; see the notes after them.", "structure": {"cell": {"a": 7.383, "b": 4.227, "c": 8.187, "beta": 106.43}, "sites": [["La", "2e", 0.1599, 0.25, 0.4197], ["Ce", "2e", 0.1354, 0.25, 0.9059], ["N", "2e", 0.9872, 0.25, 0.1109], ["N", "2e", 0.995, 0.25, 0.6363], ["I", "2e", 0.5431, 0.25, 0.2499]], "relaxed_in": "r²SCAN+rVV10", "starting_structure": "a calculated one from the Alexandria database"}, "values": {"refractive_index_at_long_wavelengths": 2.41, "electronic_permittivity": 5.79, "refractive_index_at_589_nm": 2.58, "refractive_index_at_589_nm_by_polarisation": {"nearly perpendicular to the bc plane": 2.4, "along b": 2.66, "at 4° from c": 2.67}, "birefringence_at_long_wavelengths": 0.216, "birefringence_at_589_nm": 0.269, "abbe_number": 8.2, "onset_of_direct_absorption_at_1_per_μm_eV": 2.81, "onset_above_band_gap_eV": 0.19, "onset_of_direct_absorption_at_10_per_μm_eV": 3.0, "direct_absorption_at_589_nm_per_μm": 0, "efficiency_of_an_ideal_solar_cell_0.5_μm_thick_by_direct_absorption_percent": 6.5}, "ground_state": {"method": "r²SCAN+rVV10", "program": "dft", "energy_above_hull_meV_per_atom": 0, "magnetic_order": "none"}, "notes_on_the_results": {"notes": ["Every transition is moved up by 1.18 eV, which makes the least direct gap 2.77 eV, as in HSE06. The band gap in HSE06 is 2.62 eV, and without phonons nothing is absorbed between the two.", "The transition across r²SCAN+rVV10's least direct gap, at a point near k = (0.28, 0.32, 0.33), is weak: its Kane energy 2|p|²/m is 0.02 eV, as a mean over polarisations. No transition at that point up to 3.0 eV higher has a mean Kane energy of 1 eV.", "Some polarisation reaches 1 per μm at 2.77 eV, and at 2.88 eV all of them do, a spread of 0.12 eV. The first polarisation lies at 12° from c and the last at 27° from a, 88° apart.", "Up to 10 eV, the mean ε₂, smoothed by 0.1 eV, has peaks of 4.3 at 3.3 eV, 4.0 at 4.6 eV and 7.3 at 7.3 eV.", "Sunlight (AM1.5G) offers 4.8 mA/cm² above the band gap of 2.62 eV, of which a film 500 nm thick on a mirror, with no reflection at its front, absorbs 3.1 by direct transitions. With only the radiative loss of a perfect absorber with that gap, a film's efficiency would be 6.5%.", "If p, d or f levels of I form a band edge, spin–orbit coupling mixes them, which can brighten a weak or forbidden transition, though not one that parity forbids, and can shrink the spread between polarisations. r²SCAN+rVV10 misplaces the f levels of La and Ce, so the transitions from or to them are unreliable.", "Spin–orbit coupling, which is left out, narrows the least direct gap by 0.06 eV, and may move the onsets by as much. The Abbe number would be lower, with the edge so near to blue light."]}, "run_times": {"this_property": ["HSE06 single point with band energies (10 atoms, 48 k-points, bands at 7 k-points): 1.7 min on 16 vCPUs (AMD EPYC).", "r²SCAN+rVV10 single point with independent-particle optics (10 atoms, 72 k-points, 36-point k-mesh for the optics, 144 bands, k·p interpolation between the k-points): 1.7 min on 4 vCPUs (Intel Xeon).", "r²SCAN+rVV10 single point with independent-particle optics (10 atoms, 72 k-points, 1 k-point for the optics, 66 empty bands): 52 s on 4 vCPUs (Intel Xeon).", "Together these used 37 vCPU-minutes."]}}